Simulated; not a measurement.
{"formula": "MnIn2IO8", "space_group": "Cmmm", "property": "electric field gradients and quadrupole couplings", "method": {"name": "r²SCAN", "program": "dft", "known_error": "In our tests on 74 crystals, none a known magnet or with a U, 83 quadrupole couplings lay typically 10% from the measured ones, but small ones can be far off, and in four salts with nearly degenerate d orbitals Fe's Mössbauer splittings were mostly 1.6 to 3 times too large."}, "notes": ["The gradients are for atoms at rest. Vzz is the tensor's principal value of largest size. A coupling is the size of eQVzz/h, for the isotope's tabulated quadrupole moment Q (Stone, IAEA, INDC(NDS)-0833, 2021). A site's number counts its element's sites in the structure's order.", "Spin–orbit coupling is left out, which can move the gradients at and beside In and I. In our tests it moved some heavy elements' by next to nothing, and Bi's in Bi₂Se₃ by over half.", "The gradients are those of the magnetic state, whose order, uneven filling of the orbitals or slight distortion can give a site a gradient or an asymmetry that the structure's symmetry forbids. Where it makes a site's atoms differ, the largest is given. An NQR line leaves out the hyperfine field of that order, which would split it.", "The remaining notes are on the crystal's structure and ground state.", "r²SCAN can choose the wrong magnetic order, or give one to a crystal that really has none."], "caution": "The crystal's structure or ground state is in some doubt; see the notes after the results.", "structure": {"cell": {"a": 6.497, "b": 6.893, "c": 6.415}, "sites": [["Mn", "2a", 0, 0, 0], ["In", "4l", 0, 0.5, 0.2435], ["I", "2d", 0, 0, 0.5], ["O", "4g", 0.2859, 0, 0], ["O", "4h", 0.2894, 0, 0.5], ["O", "8n", 0, 0.1802, 0.2784]], "relaxed_in": "r²SCAN", "starting_structure": "a calculated one from the Alexandria database"}, "values": {"sites": {"Mn": {"Vzz_1e21_V_per_m2": -2.72, "asymmetry": 0.16, "isotope": "55Mn", "quadrupole_coupling_size_MHz": 21.7, "highest_NQR_line_MHz": 6.47}, "In": {"Vzz_1e21_V_per_m2": 9.32, "asymmetry": 0.31, "isotope": "115In", "quadrupole_coupling_size_MHz": 174, "highest_NQR_line_MHz": 28.8}, "I": {"Vzz_1e21_V_per_m2": 5.5, "asymmetry": 0.54, "Vzz_axis": "along a (towards a neighbouring O)", "isotope": "127I", "quadrupole_coupling_size_MHz": 91.5, "highest_NQR_line_MHz": 26.1}, "O1": {"Vzz_1e21_V_per_m2": -8.12, "asymmetry": 0.68, "isotope": "17O", "quadrupole_coupling_size_MHz": 5.02, "highest_NQR_line_MHz": 1.4}, "O2": {"Vzz_1e21_V_per_m2": 14.6, "asymmetry": 0.61, "isotope": "17O", "quadrupole_coupling_size_MHz": 9.02, "highest_NQR_line_MHz": 2.54}, "O3": {"Vzz_1e21_V_per_m2": 15.6, "asymmetry": 0.58, "isotope": "17O", "quadrupole_coupling_size_MHz": 9.68, "highest_NQR_line_MHz": 2.75}}}, "ground_state": {"method": "r²SCAN", "program": "dft", "energy_above_hull_meV_per_atom": 80, "magnetic_order": "antiferromagnetic"}, "notes_on_the_results": {"notes": ["By Löwdin's projections, I's p orbital along the axis of Vzz holds 0.82 electrons, and the two across it 0.82 each on average. These counts move charge from anions to cations, so they compare only between sites with like neighbours, and to about 0.03 electron. In our tests an imbalance of under 0.2 electron followed the gradient poorly.", "The remaining notes are on the crystal's structure and ground state.", "Without a U, the gap in r²SCAN of a compound with moments on an open d shell can be several times too narrow."]}, "run_times": {"this_property": ["r²SCAN single point with electric field gradients (24 atoms, 128 k-points, spin-polarised): 36 s on 16 vCPUs (Intel Xeon).", "r²SCAN single point (24 atoms, 128 k-points, spin-polarised): 32 s on 16 vCPUs (Intel Xeon).", "Together these used 18 vCPU-minutes."]}}